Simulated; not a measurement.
{"formula": "Sr2Rh3Zn", "space_group": "R-3m", "property": "orbital make-up of the electronic states", "method": {"name": "r²SCAN, with Löwdin's projections of the states", "program": "our DFT code", "known_error": "In our tests on 61 crystals, our DFT code and VASP agreed within 0.05 eV on a centre and 1 point on a share nine times in ten, but another choice of orbitals often changes a share by 10 to 60% of itself, and typically moves a centre by 0.1 eV, or by 0.3 for an early metal's d and 0.7 for a metal's p."}, "notes": ["Our DFT code projects the states on free atoms' orbitals, made orthogonal by Löwdin's method, and our own script averages over energy, so counts and shares are approximate.", "A shell's centre is the mean energy of the middle 80% of its filled states, over all its element's atoms, and its marks are the means around their 10% and 90% points. Its count includes its share of the bonds, so a formally empty shell has one too.", "In our tests against measurement (in arXiv:1505.05245 and arXiv:2007.11150), r²SCAN put the d states of Zn and Cd 1.6 to 3.2 eV too high.", "Energies are from the Fermi level, and states are counted down to −12 eV, or −17 for Zn 3d. A shell may have gaps between its marks, so its centre is a mean and needn't be a level. Weight in a distant band can pull a mark far out, and the centre too.", "Densities of states are of both spins, and are converged to about 5%, except beside narrow peaks and in dips. Those at the Fermi level are averaged over about 0.1 eV, so beside a steep edge they take in its tail.", "The rest of the states lies in shells that aren't named, such as most elements' outer s, or in no orbital, as between the atoms. Most metals' empty p shells aren't projected on, so their neighbours' counts and shares take in part of that weight.", "The empty d shell of Sr is projected on for the shares, and not for the counts.", "The d shell of Sr is wide enough to take in part of the neighbours' states, so its weight at the Fermi level can be too high."], "values": {"filled_shells": {"Rh 4d": {"electrons_per_atom": 8.7, "centre_eV": -1.73, "lower_mark_eV": -3.1, "upper_mark_eV": -0.4}, "Zn 3d": {"electrons_per_atom": 10.0, "centre_eV": -7.05, "lower_mark_eV": -7.1, "upper_mark_eV": -7.0}}, "states_at_the_fermi_level_per_eV_per_atom": 0.53, "mean_states_per_eV_per_atom_in_ranges_from_the_fermi_level": {"−1.5 to 0 eV": 1.41, "−0.3 to 0 eV": 1.32, "0 to 0.3 eV": 0.4, "0 to 1.5 eV": 0.41}, "shares_at_the_fermi_level_percent": {"Rh 4d": 79, "Sr 4d": 9, "Zn 3d": 1, "the rest": 11}, "states_at_the_fermi_level_per_eV_per_atom_of_its_element": {"Sr 4d": 0.15, "Rh 4d": 0.84, "Zn 3d": 0.017}}, "structure": {"cell": {"a": 5.583, "c": 12.713}, "sites": [["Sr", "6c", 0, 0, 0.3749], ["Rh", "9d", 0.5, 0, 0.5], ["Zn", "3a", 0, 0, 0]], "relaxed_in": "r²SCAN", "starting_structure": "a calculated one from the Alexandria database"}, "ground_state": {"method": "r²SCAN", "program": "our DFT code", "energy_above_hull_meV_per_atom": 0, "magnetic_order": "none"}, "notes_on_the_results": {"notes": ["Within 1.5 eV of the Fermi level the density of states, per eV and atom and averaged over about 0.1 eV, is highest (1.94) at −1.35 eV. Within 1.5 eV of the Fermi level it is lowest (0.27) at +1.15 eV."]}, "run_times": {"this_property": ["Our DFT code, r²SCAN single point with density of states, 2 runs (6 atoms, 8×8×8 k-mesh, 15×15×15 k-mesh for the density of states): 14 to 15 s each on 16 vCPUs (AMD EPYC).", "Of these, the runs added for the analysis of the shells (methods run: r²SCAN) used 3.7 vCPU-minutes.", "Of these, the runs added for the analysis of the Fermi level (methods run: r²SCAN) used 4.0 vCPU-minutes.", "A calculation may also rest on runs that weren't added for it."]}}